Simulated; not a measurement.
{"formula": "GdFeSb3", "space_group": "Pbcm", "property": "altermagnetism and spin splitting", "method": {"name": "r²SCAN", "program": "dft", "known_error": "Its classing of a given order agreed with a second analysis for all 137 antiferromagnets in our tests, so it is as sure as the calculated order and structure."}, "notes": ["The values leave out spin–orbit coupling.", "The remaining notes are on the crystal's structure and ground state.", "r²SCAN puts the magnetic metals Cr, Fe and Co too low in energy beside many of their compounds, so one that has been made can seem unstable, most of all where that element is among its competing phases.", "r²SCAN can give a metal moments that are too large, or that the real one lacks, and can choose the wrong order."], "structure": {"cell": {"a": 12.722, "b": 6.245, "c": 12.113}, "sites": [["Gd", "4c", 0.197, 0.25, 0], ["Gd", "4d", 0.1895, 0.7173, 0.25], ["Fe", "8e", 0.3987, 0.5493, 0.6454], ["Sb", "4c", 0.4687, 0.25, 0], ["Sb", "4c", 0.7281, 0.25, 0], ["Sb", "4d", 0.2723, 0.2248, 0.25], ["Sb", "4d", 0.4344, 0.5865, 0.25], ["Sb", "8e", 0.0032, 0.5143, 0.6234]], "relaxed_in": "r²SCAN", "starting_structure": "a measured one from the Crystallography Open Database"}, "values": {"is_altermagnet": false, "largest_spin_moment_within_a_sphere_μB": 7.13, "best_other_order_less_best_altermagnet_meV_per_magnetic_atom": -14}, "ground_state": {"method": "r²SCAN", "program": "dft", "energy_above_hull_meV_per_atom": 58, "magnetic_order": "antiferromagnetic"}, "notes_on_the_results": {"notes": ["In the calculated order, Fe spins are parallel out to 2.53 Å, and opposed in all of the Fe–Fe pairs at 4.05 Å and in none at 4.32 Å. In the calculated order, Gd spins are opposed in all of the Gd1–Gd2 pairs at 4.21 Å and in all at 4.50 Å. An element's sites are numbered as they come in the structure. The real crystal's pattern can be another.", "It isn't an altermagnet, since a translation takes one spin's atoms to the other's, which makes the two spins' bands the same at every k-point. Of the orders that were searched, the best altermagnet lies 14 meV per Gd or Fe atom higher. That compares the best order of each sort on the structure and k-points of the search's rougher runs, and so leaves out what each gains by relaxing."]}}